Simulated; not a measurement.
{"formula": "VOF", "space_group": "P2_1/c", "property": "orbital make-up of the electronic states", "method": {"name": "r²SCAN+U (U = 1 eV on V), with Löwdin's projections of the states", "program": "our DFT code", "known_error": "In our tests on eleven compounds of Cr to Ni, VASP's U, which acts on other orbitals than our DFT code's, gave the d states 1 to 9 points more of the valence edge, in one made the lowest empty state another band's, and moved the d states' centre up by up to 0.4 eV and the anion's p down by up to 0.6 in the five where those were compared, while another choice of orbitals often changes a share by 10 to 60% of itself."}, "notes": ["Our DFT code projects the states on free atoms' orbitals, made orthogonal by Löwdin's method, and our own script averages over energy, so counts and shares are approximate.", "A shell's centre is the mean energy of the middle 80% of its filled states, over all its element's atoms, and its marks are the means around their 10% and 90% points. Its count includes its share of the bonds, so a formally empty shell has one too.", "What a shell has below the lowest energy that is counted, as in the 2s bands of N, O and F, is left out, so its count can be short.", "Energies are from the valence-band top, and states are counted down to −12 eV. A shell may have gaps between its marks, so its centre is a mean and needn't be a level. Weight in a distant band can pull a mark far out, and the centre too.", "The U lowers the filled states of the shell that it acts on and raises the empty ones, so these figures depend on its size.", "The shares of the highest filled and the lowest empty state are means over any states that are degenerate with them. Those within 0.3 eV can differ, since a flatter band nearby can outweigh that state.", "The rest of the states lies in shells that aren't named, such as most elements' outer s, or in no orbital, as between the atoms. Most metals' empty p shells aren't projected on, so their neighbours' counts and shares take in part of that weight.", "The remaining notes are on the crystal's structure and ground state.", "In our tests on oxides, the gap in r²SCAN with a U missed measured ones by 0.5 eV on average, and was about as often too wide as too narrow.", "r²SCAN+U can choose the wrong magnetic order, or give one to a crystal that really has none."], "caution": "The crystal's structure or ground state is in some doubt; see the notes after the results.", "values": {"filled_shells": {"V 3d": {"electrons_per_atom": 3.0, "centre_eV": -2.15, "lower_mark_eV": -6.4, "upper_mark_eV": -0.1}, "O 2p": {"electrons_per_atom": 5.0, "centre_eV": -4.01, "lower_mark_eV": -6.2, "upper_mark_eV": -2.1}, "F 2p": {"electrons_per_atom": 5.6, "centre_eV": -5.95, "lower_mark_eV": -7.4, "upper_mark_eV": -4.2}}, "shares_within_0.3_eV_of_the_valence_band_top_percent": {"V 3d": 80, "O 2p": 14, "F 2p": 4, "the rest": 2}, "shares_within_0.3_eV_of_the_conduction_band_bottom_percent": {"V 3d": 88, "O 2p": 4, "F 2p": 2, "the rest": 5}, "shares_of_the_highest_filled_state_percent": {"V 3d": 77, "O 2p": 17, "F 2p": 4, "the rest": 3}, "shares_of_the_lowest_empty_state_percent": {"V 3d": 90, "O 2p": 3, "F 2p": 2, "the rest": 4}}, "structure": {"cell": {"a": 5.058, "b": 4.881, "c": 5.046, "beta": 101.95}, "sites": [["V", "4e", 0.1953, 0.0327, 0.2941], ["O", "4e", 0.0439, 0.7472, 0.5097], ["F", "4e", 0.4524, 0.2015, 0.6342]], "relaxed_in": "r²SCAN+U (U = 1 eV on V)", "starting_structure": "a calculated one from the Alexandria database"}, "ground_state": {"method": "r²SCAN+U", "program": "our DFT code", "energy_above_hull_meV_per_atom": 15, "magnetic_order": "antiferromagnetic"}, "notes_on_the_results": {"notes": ["The remaining notes are on the crystal's structure and ground state.", "The crystal lies 15 meV per atom above another structure of this formula, one from our own calculations in space group Pmn2_1.", "The electrons with a U may settle in several states, and this is the lowest that a search found in this cell."]}, "run_times": {"this_property": ["Our DFT code, r²SCAN+U single point with density of states (12 atoms, 5×5×5 k-mesh, 1,452-point k-mesh for the density of states, spin-polarised): 93 s on 16 vCPUs (Intel Xeon)."]}}